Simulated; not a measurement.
{"material": "amorphous SiO₂/largely crystalline HfO₂ with an oxide layer of 75% Ca and 25% Zr", "family": "dipole layers between amorphous silica and largely crystalline hafnia", "design": {"dopant": "Ca", "codopant": "Zr", "share": 25}, "added_cations_1e14_per_cm2": {"Ca": 5.44, "Zr": 1.81}, "method": "Learned potentials made this structure. NEP89 quenched the two films, and PET-MAD relaxed them, and then, with every mass set to 25 u, melted the middle of the stack at 5000 K, held it at 3200 K for 4.5 ps, cooled it to 1400 K in 9 ps and then to 100 K, and relaxed it. r²SCAN at 500 eV (PAW, Γ point, dipole correction) then relaxed it for up to 12 steps, towards 0.12 eV/Å. Atoms tagged 0 stayed where the potentials put them, and those tagged 2 moved as one body. The undoped stacks' and crystalline oxides' values were calculated beforehand in the DFT code, with the same PAW files. A threshold shift is the vacuum step of a blank, which is the same stack with a layer of HfO₂, less this stack's.", "check_against_measurements": "This method missed its check: for six elements, differences between mean shifts were 0.32 V off, where 0.25 was allowed and predicting no change gives 0.44. That supports a large change's direction, and not its size. The other quantities are unchecked. No measured shift was compared for Ca. No measured shift was compared for Zr.", "limits": "There is no silicon channel, gate metal or fixed charge, and the layer was put at the interface by hand. The potentials have no explicit long-range electrostatics. PET-MAD's energies favour large dipoles more than r²SCAN's do, so it probably exaggerates differences between layers. The slab's free faces can set its gap. The melt's height is fixed by an assumed volume for each oxide, which the added thickness mostly repeats.", "note": "This is one small glass. Its step scatters from glass to glass by 0.6 to 1.2 V, depending on the layer, so only the mean of many is a prediction. A state's shares are as the DFT code divides it among the atoms, and another division would give other shares.", "zero_of_the_shifts": "The blank only adds HfO₂ to HfO₂, which should shift nothing, yet its vacuum step lies 0.26 ± 0.05 V from that of the stack with no layer, for an unknown cause. So the zero of these shifts is unsure by about that much, and those from the blank were mostly more negative than the measured ones.", "threshold_shift_of_all_cells_V": {"mean": -0.646, "standard_error": 0.07, "cells": 127, "mean_from_the_stack_with_no_layer": -0.382}, "r2SCAN": {"vacuum_step_hafnia_less_silica_eV": -1.168, "slab_gap_eV": 4.108, "highest_filled_state_shares": {"Si": 0.0, "O": 0.95, "Hf": 0.04, "Ca": 0.01, "Zr": 0.0}, "lowest_empty_state_shares": {"Si": 0.01, "O": 0.42, "Hf": 0.36, "Ca": 0.02, "Zr": 0.2}, "threshold_shift_V": -0.448, "largest_force_left_eV_per_angstrom": 0.077, "dopants": {"Ca": {"effective_coordination_number": 4.61, "oxygen_bond_angstrom": 2.36, "share_of_its_oxygens_on_Si": 0.59, "share_of_its_oxygens_on_Hf": 0.56}, "Zr": {"effective_coordination_number": 5.3, "oxygen_bond_angstrom": 2.089, "share_of_its_oxygens_on_Si": 0.6, "share_of_its_oxygens_on_Hf": 0.5}}, "Si_O_Si_bridges": 39, "oxygens_on_one_Si": 18, "O_O_bonds": 0}, "structure_from_the_learned_potentials": {"cell_angstrom": [10.5, 10.5, 29.0], "elements": "Si O Si O O O O O O Si O O O O Si Si O Si O Si O O O O Si O Si Si O O Si O O Si Si Si O O O Si O Si O O O Si Si Si Si O O O O O O O O O O O Si Si O O Si O O Si O O O O Hf O O O O O O O O O O O Hf Hf Hf O Hf O O O O O Hf Hf O O Hf O Hf O O O Hf O O O O Hf Hf O O Hf O O O O Hf Hf O O Hf Hf O O Hf O O Hf O O O Hf Hf O O O Hf O Hf O Hf O O Ca O Ca O Ca O Ca O Ca O Ca O Zr Zr O O O", "tags": "111010101100101011100001100001100000100110101101111001101110001000011100111121222112111212221112212122221211222122212111211211122111122112212222111111111111111111", "positions_angstrom": [[3.892, 9.05, 11.106], [0.002, 1.122, 10.51], [3.711, 7.109, 13.61], [9.895, 1.526, 6.33], [6.647, 9.562, 15.007], [2.95, 8.216, 5.608], [3.223, 5.715, 13.025], [3.954, 6.67, 9.032], [9.629, 1.892, 15.214], [10.323, 1.027, 12.125], [7.539, 0.433, 5.561], [5.524, 9.154, 5.533], [0.759, 7.459, 12.243], [8.316, 4.594, 7.973], [7.457, 10.322, 11.742], [4.426, 3.384, 8.856], [3.638, 2.293, 12.76], [7.031, 5.206, 8.915], [2.196, 2.356, 10.543], [0.412, 2.685, 6.873], [1.203, 8.597, 7.519], [1.874, 0.763, 8.497], [1.94, 2.366, 6.456], [6.451, 6.792, 8.571], [7.816, 8.802, 14.142], [10.326, 4.081, 6.308], [7.068, 9.426, 6.003], [8.041, 10.284, 8.602], [0.317, 2.795, 8.502], [5.164, 8.625, 10.19], [3.606, 2.457, 16.127], [9.375, 7.399, 7.553], [2.1, 6.208, 7.102], [9.219, 7.242, 5.936], [4.06, 9.236, 6.262], [2.875, 1.327, 7.307], [10.397, 2.549, 12.824], [3.12, 4.274, 8.527], [8.546, 5.795, 5.611], [9.343, 3.054, 14.064], [6.246, 0.784, 12.119], [1.636, 7.568, 6.329], [7.434, 8.897, 12.555], [5.764, 4.244, 8.502], [7.35, 4.888, 10.437], [3.596, 1.839, 11.237], [8.265, 1.59, 6.438], [5.106, 7.757, 8.796], [1.224, 7.471, 10.685], [4.704, 2.743, 10.371], [7.642, 10.126, 10.138], [0.289, 7.352, 5.403], [3.415, 0.221, 6.263], [0.249, 7.321, 15.529], [2.493, 8.487, 10.565], [9.588, 9.929, 8.267], [7.804, 3.205, 13.628], [3.753, 0.19, 11.209], [9.283, 9.367, 14.337], [7.849, 1.303, 8.017], [10.303, 8.498, 8.316], [2.657, 5.803, 8.577], [1.605, 6.103, 9.826], [7.112, 9.356, 7.635], [8.732, 4.411, 6.429], [4.313, 8.902, 7.814], [8.168, 8.371, 5.402], [1.078, 1.764, 9.504], [3.907, 4.051, 16.354], [10.482, 8.117, 9.866], [4.19, 2.051, 7.953], [7.878, 3.098, 5.937], [4.54, 10.029, 18.121], [8.753, 0.679, 12.248], [0.744, 5.843, 20.008], [0.2, 8.258, 18.806], [0.792, 4.298, 23.598], [7.875, 3.33, 19.846], [4.294, 4.298, 23.598], [0.793, 9.547, 23.598], [9.545, 1.888, 21.588], [5.637, 3.731, 18.51], [2.509, 9.522, 18.078], [7.794, 9.546, 23.597], [9.527, 9.738, 19.366], [5.905, 7.799, 16.115], [6.122, 7.482, 19.44], [4.295, 9.546, 23.598], [9.242, 5.967, 15.663], [6.044, 9.864, 21.778], [6.042, 1.891, 21.588], [9.545, 9.863, 21.777], [2.548, 7.926, 14.462], [6.026, 0.933, 17.892], [3.957, 5.071, 18.211], [2.543, 8.396, 23.169], [4.29, 7.106, 23.536], [6.287, 8.819, 17.793], [9.545, 3.147, 23.17], [2.909, 3.703, 19.172], [4.294, 5.731, 22.068], [7.796, 4.297, 23.598], [7.796, 7.105, 23.538], [4.295, 1.857, 23.545], [9.609, 6.688, 19.434], [2.544, 4.616, 21.78], [4.581, 8.756, 19.649], [3.255, 1.474, 17.426], [9.545, 4.611, 21.776], [6.044, 3.146, 23.171], [9.545, 8.396, 23.169], [9.29, 5.736, 17.656], [0.794, 7.105, 23.542], [4.295, 0.484, 22.072], [2.538, 7.142, 21.584], [4.458, 6.062, 19.901], [0.795, 1.856, 23.544], [4.273, 0.989, 19.843], [7.441, 4.591, 18.083], [2.212, 8.282, 16.524], [2.546, 1.894, 21.59], [2.131, 2.371, 15.343], [9.377, 2.163, 19.176], [2.544, 3.148, 23.173], [0.594, 0.632, 19.971], [8.317, 2.784, 17.564], [2.405, 1.878, 19.331], [6.045, 4.614, 21.78], [6.045, 7.139, 21.586], [6.21, 2.061, 19.482], [7.657, 5.88, 19.791], [4.21, 8.928, 16.271], [7.993, 0.712, 19.893], [7.795, 0.481, 22.071], [0.794, 5.733, 22.068], [4.91, 1.946, 15.306], [9.514, 0.386, 17.721], [7.794, 1.855, 23.54], [0.796, 0.484, 22.071], [0.712, 2.369, 18.119], [7.796, 5.73, 22.069], [9.547, 7.139, 21.586], [6.044, 8.396, 23.168], [2.545, 9.868, 21.781], [0.816, 10.471, 12.795], [2.034, 3.844, 13.411], [7.472, 4.912, 16.04], [5.78, 4.22, 14.795], [4.164, 8.429, 12.614], [7.06, 2.958, 11.412], [5.85, 6.298, 17.649], [4.737, 0.347, 13.728], [2.784, 6.633, 17.536], [2.443, 7.75, 19.563], [1.207, 9.949, 15.648], [7.634, 0.945, 16.331], [10.036, 4.467, 14.555], [0.675, 1.253, 16.356], [0.631, 8.721, 13.868], [8.132, 8.347, 19.588], [7.775, 7.33, 14.918], [4.975, 6.778, 14.611]]}, "structure_after_r2SCAN": {"cell_angstrom": [10.5, 10.5, 29.0], "elements": "Si O Si O O O O O O Si O O O O Si Si O Si O Si O O O O Si O Si Si O O Si O O Si Si Si O O O Si O Si O O O Si Si Si Si O O O O O O O O O O O Si Si O O Si O O Si O O O O Hf O O O O O O O O O O O Hf Hf Hf O Hf O O O O O Hf Hf O O Hf O Hf O O O Hf O O O O Hf Hf O O Hf O O O O Hf Hf O O Hf Hf O O Hf O O Hf O O O Hf Hf O O O Hf O Hf O Hf O O Ca O Ca O Ca O Ca O Ca O Ca O Zr Zr O O O", "tags": "111010101100101011100001100001100000100110101101111001101110001000011100111121222112111212221112212122221211222122212111211211122111122112212222111111111111111111", "positions_angstrom": [[3.92, 9.096, 11.048], [-0.039, 1.12, 10.435], [3.773, 7.225, 13.545], [9.895, 1.526, 6.33], [6.734, 9.743, 14.867], [2.95, 8.216, 5.608], [3.284, 5.848, 12.928], [3.954, 6.67, 9.032], [9.762, 2.135, 15.092], [10.306, 1.128, 12.049], [7.539, 0.433, 5.561], [5.524, 9.154, 5.533], [0.786, 7.515, 12.232], [8.316, 4.594, 7.973], [7.466, 10.392, 11.713], [4.426, 3.384, 8.856], [3.614, 2.3, 12.721], [7.031, 5.213, 8.903], [2.177, 2.376, 10.527], [0.412, 2.685, 6.873], [1.203, 8.597, 7.519], [1.874, 0.763, 8.497], [1.94, 2.366, 6.456], [6.448, 6.787, 8.535], [7.925, 8.958, 14.068], [10.326, 4.081, 6.308], [7.068, 9.426, 6.003], [8.041, 10.284, 8.602], [0.317, 2.795, 8.502], [5.193, 8.635, 10.153], [3.742, 2.714, 15.96], [9.375, 7.399, 7.553], [2.1, 6.208, 7.102], [9.219, 7.242, 5.936], [4.06, 9.236, 6.262], [2.875, 1.327, 7.307], [10.418, 2.681, 12.66], [3.12, 4.274, 8.527], [8.546, 5.795, 5.611], [9.43, 3.246, 13.914], [6.227, 0.811, 12.089], [1.636, 7.568, 6.329], [7.549, 8.954, 12.484], [5.764, 4.244, 8.502], [7.359, 4.92, 10.423], [3.584, 1.85, 11.207], [8.265, 1.59, 6.438], [5.109, 7.749, 8.781], [1.248, 7.495, 10.675], [4.695, 2.768, 10.367], [7.632, 10.15, 10.125], [0.289, 7.352, 5.403], [3.415, 0.221, 6.263], [0.315, 7.533, 15.428], [2.518, 8.504, 10.541], [9.588, 9.929, 8.267], [7.874, 3.356, 13.528], [3.759, 0.225, 11.094], [9.365, 9.571, 14.292], [7.849, 1.303, 8.017], [10.303, 8.498, 8.316], [2.657, 5.803, 8.577], [1.618, 6.111, 9.833], [7.112, 9.356, 7.635], [8.732, 4.411, 6.429], [4.313, 8.902, 7.814], [8.168, 8.371, 5.402], [1.075, 1.766, 9.489], [4.083, 4.292, 16.217], [10.492, 8.119, 9.859], [4.19, 2.051, 7.953], [7.878, 3.098, 5.937], [4.709, 10.308, 17.95], [8.725, 0.822, 12.201], [0.956, 6.179, 19.816], [0.402, 8.535, 18.532], [1.008, 4.628, 23.408], [8.108, 3.661, 19.711], [4.51, 4.628, 23.408], [1.009, 9.877, 23.408], [9.761, 2.218, 21.398], [5.81, 3.996, 18.391], [2.679, 9.824, 17.943], [8.01, 9.876, 23.407], [9.757, 10.023, 19.155], [5.978, 8.019, 15.968], [6.323, 7.771, 19.262], [4.511, 9.876, 23.408], [9.357, 6.136, 15.51], [6.26, 10.194, 21.588], [6.258, 2.22, 21.398], [9.761, 10.193, 21.587], [2.624, 8.064, 14.389], [6.198, 1.178, 17.692], [4.145, 5.332, 18.053], [2.759, 8.726, 22.979], [4.506, 7.436, 23.346], [6.43, 9.064, 17.604], [9.761, 3.477, 22.98], [3.053, 3.992, 18.989], [4.51, 6.061, 21.878], [8.012, 4.627, 23.408], [8.012, 7.435, 23.348], [4.511, 2.186, 23.355], [9.811, 6.978, 19.222], [2.76, 4.945, 21.59], [4.777, 9.048, 19.487], [3.424, 1.735, 17.262], [9.761, 4.941, 21.586], [6.26, 3.476, 22.981], [9.761, 8.725, 22.979], [9.468, 5.933, 17.501], [1.01, 7.435, 23.352], [4.511, 0.814, 21.882], [2.754, 7.472, 21.394], [4.651, 6.36, 19.721], [1.011, 2.186, 23.354], [4.491, 1.291, 19.657], [7.61, 4.854, 17.955], [2.328, 8.559, 16.423], [2.762, 2.224, 21.4], [2.257, 2.644, 15.209], [9.573, 2.466, 19.042], [2.76, 3.478, 22.983], [0.795, 0.933, 19.779], [8.363, 2.953, 17.476], [2.597, 2.161, 19.153], [6.261, 4.944, 21.59], [6.261, 7.469, 21.396], [6.437, 2.312, 19.269], [7.856, 6.198, 19.626], [4.325, 9.229, 16.078], [8.207, 1.003, 19.705], [8.011, 0.811, 21.881], [1.01, 6.063, 21.878], [5.03, 2.184, 15.135], [9.726, 0.646, 17.518], [8.01, 2.185, 23.35], [1.012, 0.814, 21.881], [0.875, 2.663, 17.937], [8.012, 6.06, 21.879], [9.763, 7.469, 21.396], [6.26, 8.726, 22.978], [2.761, 10.197, 21.591], [0.834, 10.599, 12.703], [2.079, 3.978, 13.231], [7.644, 5.059, 15.9], [5.917, 4.44, 14.668], [4.233, 8.533, 12.559], [7.077, 2.987, 11.388], [6.055, 6.531, 17.49], [4.752, 0.425, 13.752], [3.015, 6.918, 17.369], [2.66, 8.019, 19.386], [1.347, 10.174, 15.488], [7.796, 1.165, 16.14], [10.137, 4.668, 14.337], [0.82, 1.49, 16.211], [0.707, 8.861, 13.791], [8.352, 8.647, 19.36], [7.864, 7.498, 14.843], [5.043, 6.903, 14.536]]}, "run_times": ["melt and quench of 2 cells with the learned potential PET-MAD, 64 runs (162 atoms): 1,955 to 5,903 s each on 4 vCPUs (AMD EPYC, Intel Xeon).", "r²SCAN relaxation, 127 runs (162 atoms): 81 to 926 s each on 16 vCPUs (AMD EPYC, Intel Xeon).", "HSE06 single point, 4 runs (162 atoms): 489 to 983 s each on 16 vCPUs (AMD EPYC, Intel Xeon)."]}